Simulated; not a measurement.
{"material": "amorphous Fe₇₃P₁₈Hf₉", "nominal_atomic_percent": {"Fe": 73.0, "Hf": 9.0, "P": 18.0}, "how_its_cells_were_made": "The learned potential PET-OMat-S 1.0 cooled 4 melts of about 100 atoms (starting temperature 1800 to 2200 K) at 20 to 24 K/ps, with its pressure corrected to DFT's, to 45% of their starting temperature, and then to 300 K in a few ps. VASP, in r²SCAN at one k-point, with collinear spin from a ferromagnetic start, then relaxed each glass's atoms and volume at 0 K. So fast a quench leaves more disorder than a real glass has, and the composition may really crystallise or unmix.", "cell": "Number 3 of 4. One cell's values scatter about the glass's.", "atoms_in_the_cell": {"Fe": 73, "Hf": 9, "P": 18}, "structure": {"method": "A learned potential's quench, relaxed in r²SCAN by VASP.", "cubic_cell_side_angstrom": 10.828, "positions_angstrom": {"Fe": [[8.16, 1.35, 8.56], [9.13, 5.08, 5.27], [7.07, 8.13, 2.78], [5.37, 9.9, 2.87], [7.81, 3.1, 6.65], [7.59, 5.08, 3.05], [1.16, 2.26, 6.98], [2.69, 3.53, 10.52], [1.45, 6.26, 9.55], [10.33, 1.9, 3.29], [8.77, 5.17, 0.94], [1.03, 10.34, 10.81], [9.71, 9.05, 1.71], [9.49, 6.09, 9.67], [8.13, 7.51, 0.59], [6.69, 9.91, 5.05], [6.67, 1.52, 4.22], [4.43, 10.73, 5.33], [10.7, 0.24, 7.72], [3.04, 3.87, 6.31], [10.54, 8.25, 10.14], [8.14, 2.58, 2.31], [1.74, 4.15, 8.43], [8.01, 1.57, 0.07], [10.72, 9.17, 6.0], [4.79, 2.26, 0.06], [6.87, 3.68, 0.61], [9.18, 6.91, 3.03], [6.19, 1.24, 6.89], [8.82, 9.01, 4.23], [4.01, 5.06, 8.65], [0.46, 6.75, 5.09], [8.72, 3.74, 9.45], [5.84, 8.36, 6.81], [3.41, 2.52, 2.08], [3.15, 10.34, 9.44], [2.44, 5.59, 4.57], [7.15, 9.91, 0.66], [9.14, 10.34, 10.09], [7.19, 10.12, 8.05], [0.36, 4.51, 10.76], [5.56, 8.96, 9.64], [3.46, 7.9, 8.16], [1.84, 2.89, 4.07], [10.3, 4.6, 7.67], [1.17, 8.67, 8.0], [1.91, 6.26, 7.07], [6.38, 3.11, 9.01], [2.21, 10.64, 7.23], [1.68, 8.44, 1.37], [10.03, 0.61, 1.23], [4.25, 10.4, 0.77], [7.97, 10.79, 2.81], [4.08, 7.0, 10.59], [5.59, 3.55, 2.62], [10.32, 2.91, 5.43], [5.16, 6.05, 3.59], [1.14, 2.57, 1.56], [0.68, 8.79, 3.56], [5.97, 0.62, 9.62], [10.77, 6.67, 1.13], [10.21, 7.0, 7.58], [8.19, 8.62, 6.64], [7.89, 7.93, 9.02], [3.75, 7.9, 2.58], [5.9, 6.03, 1.38], [7.05, 6.94, 4.89], [0.92, 0.43, 5.14], [6.13, 1.17, 1.62], [6.86, 5.73, 10.01], [4.7, 10.24, 7.63], [6.44, 4.38, 5.04], [4.72, 2.52, 5.21]], "Hf": [[7.6, 5.67, 7.4], [2.08, 0.13, 2.68], [2.88, 5.2, 1.7], [8.82, 0.63, 5.68], [4.55, 6.09, 6.17], [2.63, 8.54, 5.46], [10.66, 4.56, 3.02], [0.31, 1.94, 9.73], [3.71, 2.02, 8.29]], "P": [[5.51, 8.34, 1.05], [5.1, 8.25, 4.56], [1.48, 6.84, 3.02], [2.14, 8.36, 10.03], [9.79, 2.38, 7.57], [9.22, 7.22, 5.45], [0.84, 4.57, 5.77], [5.55, 6.93, 8.52], [5.43, 3.73, 7.04], [9.69, 9.18, 8.18], [9.76, 3.0, 0.89], [3.91, 4.16, 3.94], [10.24, 10.56, 3.52], [2.64, 1.25, 0.12], [4.59, 1.1, 3.33], [8.4, 3.12, 4.38], [4.81, 4.55, 10.77], [2.83, 1.46, 5.74]]}}, "density": {"method": "The volume that VASP's r²SCAN gave after the learned potential's quench.", "known_error": "Against 31 measured amorphous metals it was 3% high on average, and its root-mean-square error in a change was 9%.", "g_per_cm3": 8.16}}